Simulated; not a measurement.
{"material": "AlN with B on 25% of the cation sites, with the dopants confined to every second basal plane, stress-free", "series": ["AlN with 12 B on cation sites, in a cell of 48 formula units, stress-free: the dopants' arrangement changes", "AlN with 12 X on cation sites, in a cell of 48 formula units, with the dopants confined to every second basal plane, stress-free: the element X changes", "AlN with n B on cation sites, in a cell of 48 formula units, with the dopants confined to every second basal plane, stress-free: the number n changes"], "method": "Plane-wave PAW DFT in our DFT code, with static nuclei, in a neutral periodic cell of 48 formula units, Al36B12N48. Structures were searched with the learned potential PET-MAD, which also proposed the steps, and relaxed on r²SCAN+rVV10's forces at the k-point (¼, ¼, ¼). Values in r²SCAN, PBEsol and LDA are each relaxed again in that functional, on its own lattice, and HSE06's are single points on the r²SCAN+rVV10 structures. Energies, gaps and charges are taken on four k-points that include Γ, after a search for lower electronic states, which also tries spin in the main method, and in the others if the gap is narrow. A gap is between the last filled and the first empty level there, a defect's included. The smooth cutoff is centred at 570 eV, or 510 eV in HSE06. The cell's size and c/a are free, and it keeps its hexagonal shape. Coordinations are Hoppe's effective ones, with their weighted bond lengths. The dopants' and vacancies' sites aren't searched again in the reversed state, so it can differ in energy. Uniform reversal is a climbing elastic band on which the columns of atoms along c are held in step. The atoms are otherwise free. A barrier is its top over the starting state. That top wasn't tested for a second unstable direction, so a lower way may lie beside it. The polarisation is half the charge that a reversal moves along c, by Berry phases. Those phases, and the images' and the reversed state's energies, are at (¼, ¼, ¼). The steepest slope is the field along c at which the band's own path would run downhill throughout. Nothing is relaxed in a field, so it only estimates the intrinsic coercive field. Real films switch by nuclei and moving walls, at lower fields. The free path holds no atoms, and its barrier depends on the cell's size. It was searched with PET-MAD, on which its way between the saddles rests. The other methods have only the saddle that is highest in the main one.", "known_errors": ["The checks against measurements give mean differences, for r²SCAN+rVV10 unless another method is named. Our marks were set beforehand. A value's is in brackets, and changes between compositions or stresses have to be within 50% of their size, with 80% going the right way.", "The polarisation, against the remanent one of AlScN, AlBN, AlYN, AlGdN, GaScN and ZnMgO films: 7% off on 15 values (mark 10%); the changes are 37% off; 6 of 6 go the right way. This met our marks.", "The steepest slope of a uniform reversal's energy against its polarisation, in stress-free cells, against alloy films' coercive fields: 4.0 times as large on 9 values (mark 50%). This missed our marks. In clamped AlScN it's 6 times. Films switch by nuclei and moving walls.", "That slope's relative changes, against those of coercive fields: the changes are 39% off; 12 of 14 go the right way. This met our marks.", "Barriers have no measured values. Other dopants weren't checked, nor the effects of vacancies.", "VASP's r²SCAN+rVV10 differs by 1% on 6 barriers (of 228 meV per formula unit on average).", "In undoped crystals, on 24 barriers (of 409 meV per formula unit on average), the differences from the RPA are 3% for r²SCAN+rVV10, 4% for r²SCAN, 8% for PBEsol, 4% for LDA and 2% for HSE06.", "The free path is searched twice, the second time harder, and the lower sound one is kept. ", "Our DFT code warns that the Berry phases' mesh is coarse, but 2×2×4 k-points changed 7 polarisations by 0.2% at most.", "Another quasi-random arrangement of the dopants changed 12 uniform barriers by 4% on average, and 19 meV per formula unit at most."], "starting_state": {"r²SCAN+rVV10": {"a_A": 3.009, "c_A": 4.762, "c_over_a": 1.583, "mean_u": 0.3765, "least_and_most_buckling_of_a_column_A": [0.44, 0.82], "volume_per_cation_site_A3": 18.66, "by_element": {"Al": {"coordination": 3.9, "bond_A": 1.87, "bader_charge_e": 2.5}, "B": {"coordination": 3.5, "bond_A": 1.604, "bader_charge_e": 2.21}, "N": {"coordination": 3.3, "bond_A": 1.76, "bader_charge_e": -2.43}}}, "gap_eV": {"r²SCAN+rVV10": 3.96, "HSE06": 4.74}}, "uniform_reversal": {"by the layered hexagonal structure": {"motion": "Each buckled layer flattens, and buckles the other way.", "barrier_meV_per_formula_unit": {"r²SCAN+rVV10": 352.2, "r²SCAN": 353.0, "PBEsol": 327.0, "LDA": 336.4, "HSE06": 351.3}, "polarisation_uC_per_cm2": {"r²SCAN+rVV10": 150.5, "r²SCAN": 150.1, "PBEsol": 149.7, "LDA": 152.1}, "steepest_slope_as_a_field_there_and_back_MV_per_cm": {"r²SCAN+rVV10": [69.7, 65.2], "r²SCAN": [70.2, 65.7], "PBEsol": [66.6, 62.6], "LDA": [69.1, 64.9]}, "reversed_state's_energy_meV_per_formula_unit": {"r²SCAN+rVV10": 0.0, "r²SCAN": 0.0, "PBEsol": 0.0, "LDA": 0.0}, "r²SCAN+rVV10": {"anions'_mean_travel_against_the_cations_A": 1.176, "effective_charge_of_an_anion_over_that_travel_e": -2.98, "images": {"charge_switched_uC_per_cm2": [0.0, -1.3, 2.5, 12.1, 30.1, 64.0, 109.1, 135.2, 165.5, 191.5, 235.6, 269.1, 288.2, 298.0, 302.2, 300.9], "energy_meV_per_formula_unit": [0.0, 3.5, 25.7, 101.3, 204.4, 312.4, 352.5, 339.1, 338.9, 352.3, 314.5, 211.4, 108.3, 30.2, 3.6, 0.0], "largest_force_left_eV_per_A": 0.07}}, "top": {"r²SCAN+rVV10": {"a_A": 3.201, "c_A": 4.174, "c_over_a": 1.304, "mean_u": 0.4674, "least_and_most_buckling_of_a_column_A": [0.1, 0.19], "volume_per_cation_site_A3": 18.52, "by_element": {"Al": {"coordination": 4.3, "bond_A": 1.912, "bader_charge_e": 2.52}, "B": {"coordination": 2.8, "bond_A": 1.519, "bader_charge_e": 2.22}, "N": {"coordination": 3.2, "bond_A": 1.741, "bader_charge_e": -2.45}}}, "gap_eV": {"r²SCAN+rVV10": 2.97, "HSE06": 3.8}}}}, "lowest_free_path_found": {"search": "PET-MAD relaxed 10 paths, towards 1 reversed state. The one that was kept, by its r²SCAN+rVV10 top, began as the route by the layered hexagonal structure, taken by single columns. It has 19 high summits in PET-MAD, of which r²SCAN+rVV10 refined 1.", "barrier_meV_per_formula_unit": {"r²SCAN+rVV10": 69.5, "r²SCAN": 62.1, "PBEsol": 79.6, "LDA": 87.4, "HSE06": 69.0}, "r²SCAN+rVV10": {"barrier_eV_per_cell": 3.34, "barrier_over_the_lowest_uniform_one": 0.2, "columns_at_the_top": {"under a fifth of the way": 11, "on their way": 1, "over four fifths of the way": 12}}, "top": {"r²SCAN+rVV10": {"a_A": 3.043, "c_A": 4.853, "c_over_a": 1.595, "mean_u": 0.5032, "least_and_most_buckling_of_a_column_A": [-0.96, 0.97], "volume_per_cation_site_A3": 19.46, "by_element": {"Al": {"coordination": 3.9, "bond_A": 1.872, "bader_charge_e": 2.5}, "B": {"coordination": 3.0, "bond_A": 1.523, "bader_charge_e": 2.25}, "N": {"coordination": 2.9, "bond_A": 1.713, "bader_charge_e": -2.44}}}, "gap_eV": {"r²SCAN+rVV10": 3.52, "HSE06": 4.28}}}, "changes": {"from": "AlN with B on 25% of the cation sites, stress-free", "the barrier to uniform reversal by the layered hexagonal structure, in meV per formula unit": {"r²SCAN+rVV10": 51.6, "r²SCAN": 53.5, "PBEsol": 39.7, "LDA": 39.2, "HSE06": 47.9, "methods_agree_on_the_sign": "yes"}, "the barrier on the lowest free path found, in meV per formula unit": {"r²SCAN+rVV10": 5.3, "r²SCAN": 2.7, "PBEsol": 14.7, "LDA": 17.6, "HSE06": 8.8, "methods_agree_on_the_sign": "yes"}, "the polarisation that reverses by the layered hexagonal structure, in μC/cm²": {"r²SCAN+rVV10": 5.5, "r²SCAN": 5.3, "PBEsol": 5.6, "LDA": 5.6, "methods_agree_on_the_sign": "yes"}}, "r²SCAN+rVV10_structure_at_the_top_by_the_layered_hexagonal_structure": {"cell_A": [[9.604, 0.0, 0.0], [0.0, 11.089, 0.0], [0.0, 0.0, 8.347]], "fractional_positions": {"Al": "0.0025 0.9895 0.9710; 0.1829 0.2650 0.9726; 0.0098 0.1669 0.2181; 0.1731 0.4178 0.2384; 0.0147 0.9993 0.4860; 0.1802 0.2366 0.4845; 0.0082 0.1666 0.7382; 0.1676 0.4256 0.7150; 0.9980 0.6674 0.2400; 0.1738 0.9093 0.2302; 0.9880 0.4876 0.4605; 0.9937 0.6612 0.7058; 0.1675 0.8977 0.7210; 0.3367 0.1555 0.1958; 0.4829 0.4220 0.2064; 0.5008 0.2393 0.4540; 0.3499 0.1626 0.7571; 0.4878 0.4207 0.7390; 0.3351 0.6744 0.2421; 0.4955 0.9179 0.1897; 0.3345 0.6696 0.7033; 0.5038 0.9195 0.7641; 0.8262 0.2439 0.9707; 0.6789 0.1617 0.2348; 0.8254 0.4166 0.1989; 0.6625 0.9960 0.4663; 0.8379 0.2466 0.4845; 0.6615 0.1608 0.7227; 0.8228 0.4215 0.7490; 0.6465 0.5224 0.9859; 0.6470 0.6816 0.2319; 0.8413 0.9247 0.2348; 0.6514 0.4906 0.4664; 0.8201 0.7564 0.4582; 0.6625 0.6800 0.7226; 0.8282 0.9140 0.7248", "B": "0.0598 0.5266 0.9987; 0.1653 0.7198 0.9749; 0.2211 0.7804 0.4765; 0.2838 0.9495 0.9660; 0.5116 0.1954 0.0110; 0.3426 0.9972 0.4825; 0.3183 0.5262 0.9771; 0.5470 0.7754 0.9775; 0.3345 0.4619 0.4765; 0.4903 0.7886 0.4784; 0.6759 0.9912 0.9961; 0.7948 0.7792 0.0107", "N": "0.0135 0.9971 0.2050; 0.1788 0.2507 0.2051; 0.0085 0.1643 0.4633; 0.1705 0.4038 0.4648; 0.0060 0.9943 0.7239; 0.1817 0.2494 0.7240; 0.0120 0.1644 0.9643; 0.1838 0.4446 0.9614; 0.0055 0.4969 0.1901; 0.1645 0.7504 0.2700; 0.9512 0.6441 0.4518; 0.2071 0.9303 0.4694; 0.9936 0.4926 0.7281; 0.1601 0.7439 0.6364; 0.0350 0.6547 0.9660; 0.1639 0.8638 0.9554; 0.3210 0.9905 0.1227; 0.5106 0.2416 0.2085; 0.3406 0.1310 0.4533; 0.4776 0.4031 0.4474; 0.3236 0.9902 0.7804; 0.5044 0.2533 0.7148; 0.3692 0.1963 0.9724; 0.4597 0.4690 0.9692; 0.3260 0.5117 0.2592; 0.4864 0.7521 0.1451; 0.3634 0.7245 0.4666; 0.4756 0.9267 0.4554; 0.3326 0.5057 0.6492; 0.4938 0.7546 0.7656; 0.2922 0.6536 0.9544; 0.5578 0.9134 0.9732; 0.6667 0.9955 0.2311; 0.8401 0.2433 0.2015; 0.6726 0.1651 0.4619; 0.8224 0.4069 0.4468; 0.6623 0.9952 0.6938; 0.8339 0.2459 0.7249; 0.6526 0.1354 0.9679; 0.7848 0.4082 0.9720; 0.6543 0.5135 0.2252; 0.8275 0.7591 0.2039; 0.6269 0.7210 0.4583; 0.8472 0.9217 0.4610; 0.6562 0.5101 0.6983; 0.8345 0.7517 0.7238; 0.6828 0.6949 0.9694; 0.8174 0.9170 0.9708"}}, "run_times": ["one route's r²SCAN+rVV10 relaxations and elastic bands in our DFT code, with starts and steps from PET-MAD (96 atoms): 1,706 s on 8 vCPUs (Intel Xeon).", "a search for paths with PET-MAD, and its r²SCAN+rVV10 saddles in our DFT code, 2 runs (96 atoms): 8,002 to 9,598 s each on 8 vCPUs (Intel Xeon).", "r²SCAN+rVV10 single points in our DFT code, with a search for lower electronic states and Bader charges (96 atoms): 297 s on 8 vCPUs (AMD EPYC).", "the phases, bands and saddle relaxed again in r²SCAN, in our DFT code, with steps from PET-MAD (96 atoms): 833 s on 8 vCPUs (Intel Xeon).", "r²SCAN single points in our DFT code, with a search for lower electronic states (96 atoms): 74 s on 8 vCPUs (AMD EPYC 9755).", "the phases, bands and saddle relaxed again in PBEsol, in our DFT code, with steps from PET-MAD (96 atoms): 735 s on 8 vCPUs (Intel Xeon).", "PBEsol single points in our DFT code, with a search for lower electronic states (96 atoms): 74 s on 8 vCPUs (Intel Xeon).", "the phases, bands and saddle relaxed again in LDA, in our DFT code, with steps from PET-MAD (96 atoms): 630 s on 8 vCPUs (Intel Xeon).", "LDA single points in our DFT code, with a search for lower electronic states (96 atoms): 33 s on 8 vCPUs (AMD EPYC).", "HSE06 single points in our DFT code, with a search for lower electronic states (96 atoms): 647 s on 16 vCPUs (AMD EPYC 9755).", "r²SCAN+rVV10 single points in our DFT code, with a search for lower electronic states and Berry phases (96 atoms): 139 s on 8 vCPUs (AMD EPYC).", "r²SCAN single points in our DFT code, with a search for lower electronic states and Berry phases (96 atoms): 281 s on 8 vCPUs (Intel Xeon).", "PBEsol single points in our DFT code, with a search for lower electronic states and Berry phases (96 atoms): 137 s on 8 vCPUs (Intel Xeon).", "LDA single points in our DFT code, with a search for lower electronic states and Berry phases (96 atoms): 66 s on 8 vCPUs (AMD EPYC)."]}